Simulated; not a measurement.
{"formula": "SrGd2Al2O7", "space_group": "I4/mmm", "property": "Bader charges", "method": {"name": "r²SCAN, with Bader's analysis of the density", "program": "our DFT code", "known_error": "In our tests on over 100 crystals, our DFT code's and VASP's mean charges of an element differed by 0.01 e in the median, and by about 0.3 e at most, in perchlorates, where our DFT code's match a calculation with all the electrons."}, "notes": ["Sites are numbered by element in the order of the structure's list, and are given only where an element's atoms differ by 0.05 e or more.", "A Bader charge is not an oxidation state: in a salt it's usually smaller, and in an alloy it also counts how the atoms share the space.", "Our own script averages the atoms' charges, and gives any maximum of the density on a bond between two like atoms of a non-metal or metalloid to those atoms.", "The remaining notes are on the crystal's structure and ground state.", "The gap in r²SCAN is typically 20 to 30% too narrow, by our tests.", "r²SCAN can choose the wrong magnetic order, or give one to a crystal that really has none."], "values": {"mean_charges_e": {"Sr": 1.6, "Gd": 2.12, "Al": 2.59, "O": -1.58}, "charges_of_unlike_sites_e": {"O1": -1.65, "O2": -1.49, "O3": -1.6}, "mean_basin_volumes_Å3": {"Sr": 14.7, "Gd": 14.0, "Al": 3.1, "O": 12.4}}, "structure": {"cell": {"a": 3.707, "c": 19.732}, "sites": [["Sr", "2a", 0, 0, 0], ["Gd", "4e", 0, 0, 0.1815], ["Al", "4e", 0, 0, 0.4053], ["O", "2b", 0, 0, 0.5], ["O", "4e", 0, 0, 0.2964], ["O", "8g", 0, 0.5, 0.104]], "relaxed_in": "r²SCAN", "starting_structure": "a calculated one from the Materials Project"}, "ground_state": {"method": "r²SCAN", "program": "our DFT code", "energy_above_hull_meV_per_atom": 0, "magnetic_order": "antiferromagnetic"}, "run_times": {"this_property": ["Our DFT code, r²SCAN single point with Bader charges (24 atoms, 144 k-points, spin-polarised): 27 s on 16 vCPUs (AMD EPYC)."]}}